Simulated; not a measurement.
{"formula": "Fe2TiSi", "space_group": "Fm-3m", "property": "point defect", "of": {"defect": "Ti vacancy"}, "method": {"name": "r²SCAN supercell at one k-point, searched from several starting structures in PBEsol, corrected for its size, and set against HSE06's band edges", "program": "VASP 6.6.1, with our DFT code for the band edges and the permittivity, and pydefect 0.10.1 for the correction", "known_error": "This sort of defect wasn't checked systematically, but donors' levels deeper than 0.1 eV were 0.4 eV from measured ones on average, and anion vacancies' 0.6 eV; formation energies were 0.5 eV off for Schottky and Frenkel pairs, nearly all in halides, and a like calculation of neutral oxygen vacancies was 0.8 eV off."}, "notes": ["The remaining notes are on the crystal's structure and ground state.", "In an intermetallic compound, boride, carbide or silicide of a transition metal, the gap in r²SCAN can be too wide as well as too narrow."], "structure": {"cell": {"a": 5.644}, "sites": [["Fe", "8c", 0.25, 0.25, 0.25], ["Ti", "4a", 0, 0, 0], ["Si", "4b", 0.5, 0.5, 0.5]], "relaxed_in": "r²SCAN", "starting_structure": "a calculated one from the Materials Cloud three-dimensional crystals database, as copied in the data set Massive Atomic Diversity"}, "values": {"host_band_gap_eV": 1.93, "stable_charges": [2, 1, 0, -1, -3, -4], "transition_levels": [{"charges": "+2/+1", "above_valence_band_eV": 0.38, "below_conduction_band_eV": 1.55}, {"charges": "+1/0", "above_valence_band_eV": 0.4, "below_conduction_band_eV": 1.53}, {"charges": "0/-1", "above_valence_band_eV": 0.79, "below_conduction_band_eV": 1.14}, {"charges": "-1/-3", "above_valence_band_eV": 0.9, "below_conduction_band_eV": 1.03}, {"charges": "-3/-4", "above_valence_band_eV": 1.1, "below_conduction_band_eV": 0.83}], "formation_energy_with_fermi_level_at_valence_band_top_eV": {"+2": 2.01, "+1": 2.39, "0": 2.79, "-1": 3.58, "-2": 4.71, "-3": 5.39, "-4": 6.49}, "formation_energy_with_fermi_level_in_mid_gap_eV": 2.49, "growth_for_these_energies": {"favours_the_defect": "most", "chemical_potentials_from_elements_at_0_K_eV": {"Ti": -1.36}, "in_equilibrium_with": ["solid Fe₃Si from our own calculations", "solid TiFe₄Si₃ (structure by analogy)"]}, "opposite_growth": {"chemical_potentials_from_elements_at_0_K_eV": {"Ti": -0.66}, "in_equilibrium_with": ["solid Ti₂Fe₃Si (structure by analogy)", "solid TiFeSi from the Materials Project"], "adds_to_formation_energy_eV": 0.71}, "unpaired_electrons": {"+2": 4, "+1": 1, "0": 2, "-1": 1, "-3": 1, "-4": 0}, "capture_of_a_carrier": {"charge_before": -4, "captures": "hole", "zero_phonon_line_eV": 1.1, "relaxation_energy_eV": 0.28, "mean_phonon_energy_meV": 24, "huang_rhys_factor": 12.0, "classical_barrier_to_nonradiative_capture_eV": 0.59, "emission_peak_if_radiative_eV": 0.82, "emission_width_at_300_K_eV": 0.29}}, "ground_state": {"method": "r²SCAN", "program": "our DFT code", "energy_above_hull_meV_per_atom": 0, "magnetic_order": "none"}, "notes_on_the_results": {"notes": ["Charges from +2 to −4 were calculated, in a supercell of 64 atoms whose images lie 9.8 Å apart. There, at one mean-value k-point, away from Γ, VASP relaxed 20 defect structures with PBEsol, and then, with r²SCAN, the best at each charge that the defect held. A relaxation stops, often at its first step in the second functional, once it is predicted to gain under 4 meV more in the first or 8 meV in the second, and that gain is counted. One that runs out of steps may have up to 50 meV left. The size correction (after Kumagai and Oba) uses a static permittivity of 49.", "Aligned by the mean electrostatic potential, HSE06's valence-band top lies 0.52 eV below r²SCAN's, and its conduction-band bottom 0.64 eV above r²SCAN's, whose gap is 0.77 eV with the supercell's settings. Unless it is said below, a deep level stays put while those edges move, so its depth changes by that edge's shift.", "The level (−1/−3) takes more than one electron at once (negative U), and there the charge −2 lies 0.23 eV higher.", "At a charge of 0, with two unpaired electrons and 75% of the atoms' spin on four Fe, its 8 nearest Fe (at first 2.44 Å away) move about 0.1 Å inwards, and its 6 nearest Si (at first 2.82 Å away) move by under 0.05 Å on average. At a charge of −1, with one unpaired electron and 71% of the atoms' spin on three Fe, its 8 nearest Fe (at first 2.44 Å away) move about 0.05 Å inwards, and its 6 nearest Si (at first 2.82 Å away) move by under 0.05 Å on average. At a charge of +1, with one unpaired electron and 79% of the atoms' spin on five Fe, its 8 nearest Fe (at first 2.44 Å away) move about 0.1 Å inwards, and its 6 nearest Si (at first 2.82 Å away) move by under 0.05 Å on average. At a charge of +2, with four unpaired electrons and 78% of the atoms' spin on seven Fe, its 8 nearest Fe (at first 2.44 Å away) move about 0.1 Å inwards, and its 6 nearest Si (at first 2.82 Å away) move by under 0.05 Å on average. At a charge of −3, with one unpaired electron and 58% of the atoms' spin on one Fe, its 8 nearest Fe (at first 2.44 Å away) move by under 0.05 Å on average, and its 6 nearest Si (at first 2.82 Å away) move about 0.05 Å inwards.", "At a charge of −4 the defect can capture a hole from the valence-band top, which frees 1.10 eV. The atoms then move, by 1.2 amu^½ Å in mass-weighted distance, and give 0.28 eV to phonons, so the emission peaks at 0.82 eV. Of that relaxation, 0.06 eV is the correction for the cell's size, mostly for the ions' polarisation beyond it. The motion and its forces are only those within the cell. By the forces that set off that motion, the phonons' mean energy is 24 meV, and so the Huang–Rhys factor is 12. That makes the band 0.19 eV wide at half its height in the cold, and 0.29 eV at 300 K. The two states' parabolas cross 0.59 eV up, which is the classical barrier to capture without light. Any error in HSE06's gap passes into these energies. Stiff modes rule the phonons' mean energy, so the Huang–Rhys factor is a lower bound. In our tests in GaN, this method's emission peaks were 0.15 to 0.9 eV too low.", "With the Fermi level less than 0.31 eV below the conduction-band bottom its energy is below zero, so it would form until it had pushed the Fermi level back.", "The size correction reaches 1.7 eV, so the energy at a charge of −4 is less sure. The level (+2/+1) lies inside r²SCAN's own valence band, and would leave the gap if it moved with that edge to HSE06's. The level (+1/0) lies inside r²SCAN's own valence band, and would leave the gap if it moved with that edge to HSE06's. The charge +1 is stable by only 0.01 eV, which is within this method's error, so it may not be stable at all. Its structure at a charge of −4 isn't described here, and may differ by bonds that are broken or made. Each charge's spin was chosen at a k-point that splits degenerate levels, and in PBEsol unless another came close there, so a higher one may be the true one. HSE06 may make the gap of a non-magnetic compound of Fe far too wide, as it does pyrite's by over 1 eV, so levels may lie nearer one edge or both than is given. The edges' error also passes into the formation energies of charged states, and of those with a shallow or localised carrier."]}, "run_times": {"this_property": ["Our DFT code, r²SCAN single point (4 atoms, 6×6×6 k-mesh): 4 s on 4 vCPUs (AMD EPYC).", "Our DFT code, HSE06 single point with band energies (4 atoms, 7×7×7 k-mesh, bands at 1 k-point): 14 s on 16 vCPUs (AMD EPYC).", "Our DFT code, r²SCAN single point with band energies (4 atoms, 432 k-points, bands at 4 k-points): 4 s on 4 vCPUs (AMD EPYC).", "Our DFT code, r²SCAN DFPT Γ-point phonons, permittivity and Born charges with their ground state (4 atoms, 8×8×8 k-mesh, further k-points of its own for the field's response): 17 s on 4 vCPUs (AMD EPYC).", "pydefect, finite-size charge corrections, 25 runs: 2 to 3 s each on 4 vCPUs, summing to 51 s.", "Its runs, timed or not, include those on the perfect crystal, and any on an element, but not those behind its hull of competing phases."]}}